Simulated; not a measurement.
{"formula": "MnPd5", "space_group": "P-62m", "property": "surface energy and work function", "of": {"face": "(0 0 0 1)", "terminations": ["3 Pd, with MnPd2 at 2.25 Å beneath it as cut", "MnPd2, with 3 Pd at 2.25 Å beneath it as cut"]}, "method": {"name": "r²SCAN on a slab", "program": "dft", "known_error": "In our r²SCAN tests on four faces of Fe and Ni, work functions were 0.25 to 1.0 eV too low, and Fe's mean surface energy matched measurement; other magnets' are untested."}, "notes": ["The slab was started in the crystal's magnetic order, and no other was tried at the face.", "The surface stress is rough: in our test on one face of a metal, it went from 0.8 to 1.9 N/m with the mesh and the thickness.", "The moments are sizes, for each element's outermost atoms, however deep those lie. Each is within a sphere whose radius is about 0.4 of its atom's shortest bond, so a change in that bond at the face changes the value by that alone.", "The cut breaks 30.1 Pd–Pd (2.76 Å) and 15.0 Mn–Pd (2.76 Å) bonds per nm², for the two new faces together.", "The slab's two sides differ, so its energy and stress are their means, and any pair of numbers is in the order of the terminations.", "The slab is bare and stoichiometric. A learned potential (PET-OMat) chose its cut and starting positions, from which r²SCAN relaxed it, with its middle held. A reconstruction may have been missed, and no other thickness was tried.", "The remaining notes are on the crystal's structure and ground state.", "r²SCAN can give a metal moments that are too large, or that the real one lacks, and can choose the wrong order."], "structure": {"cell": {"a": 4.799, "c": 4.501}, "sites": [["Mn", "1a", 0, 0, 0], ["Pd", "2c", "1/3", "2/3", 0], ["Pd", "3g", 0.3333, 0, 0.5]], "relaxed_in": "r²SCAN", "starting_structure": "a calculated one from the Open Quantum Materials Database", "slab": {"atoms": 18, "thickness_A": 13.5, "surface_cell": {"a": 4.8, "b": 4.8, "gamma": 120.0}}}, "values": {"mean_surface_energy_J_per_m2": 1.48, "work_function_eV": [5.17, 4.84], "mean_tensile_surface_stress_averaged_over_directions_N_per_m": 2.2, "outer_atoms_move_out_from_slab_middle_A": [{"Pd": -0.03}, {"Mn": -0.07, "Pd": 0.01}], "moment_within_spheres_of_topmost_atoms_μB": [{"Mn": 4.21}, {"Mn": 4.31}], "their_moment_within_spheres_in_the_crystal_μB": [{"Mn": 4.23}, {"Mn": 4.23}]}, "ground_state": {"method": "r²SCAN", "program": "dft", "energy_above_hull_meV_per_atom": 30, "magnetic_order": "ferromagnetic"}, "notes_on_the_results": {"notes": ["The remaining notes are on the crystal's structure and ground state.", "The crystal lies 30 meV per atom above another structure of this formula, one built by analogy with a form of FePd₅, in space group Cmmm."]}, "run_times": {"this_property": ["The learned potential PET-OMat, first guess at the structure, which DFT may not use (6 atoms): 11 s on 4 vCPUs (Intel Xeon).", "The learned potential PET-OMat, screening and relaxations of candidate slabs, 3 runs (at most 96 atoms): from 25 s (1 face) to 2.4 min (13 faces) on 16 vCPUs, summing to 3.6 min.", "r²SCAN relaxation in a fixed cell, 5 runs (spin-polarised, cell with vacuum, 4 steps): from 32 s (18 atoms, 64 k-points) to 4.3 min (48 atoms, 24 k-points) on 16 vCPUs, summing to 9.9 min.", "r²SCAN single point, 7 runs (spin-polarised): from 65 s (18 atoms, 144 k-points, cell with vacuum) to 6.6 min (48 atoms, 54 k-points, cell with vacuum) on 16 vCPUs (Intel Xeon), summing to 25 min.", "r²SCAN single point, 3 runs (6 atoms, spin-polarised): from 27 s (2,160 k-points) to 3.2 min (2,376 k-points) on 4 vCPUs (AMD EPYC), summing to 5.5 min.", "Together these used 11 vCPU-hours.", "These runs were for 5 cuts of its faces together."]}}